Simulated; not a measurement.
{"material": "amorphous SiO₂/largely crystalline HfO₂ with an oxide layer of 75% Sc and 25% Zr", "family": "dipole layers between amorphous silica and largely crystalline hafnia", "design": {"dopant": "Sc", "codopant": "Zr", "share": 25}, "added_cations_1e14_per_cm2": {"Sc": 5.44, "Zr": 1.81}, "method": "Learned potentials made this structure. NEP89 quenched the two films, and PET-MAD relaxed them, and then, with every mass set to 25 u, melted the middle of the stack at 5000 K, held it at 3200 K for 4.5 ps, cooled it to 1400 K in 9 ps and then to 100 K, and relaxed it. r²SCAN in our DFT code at 500 eV (PAW, Γ point, dipole correction) then relaxed it for up to 12 steps, towards 0.12 eV/Å. Atoms tagged 0 stayed where the potentials put them, and those tagged 2 moved as one body. The undoped stacks' and crystalline oxides' values were calculated beforehand in our DFT code, with the same PAW files. A threshold shift is the vacuum step of a blank, which is the same stack with a layer of HfO₂, less this stack's.", "check_against_measurements": {"summary": "This method missed its check against measured shifts twice. At first, against the stack with no layer, only three of La, Al, Y, Mg and Sc had the right sign, where four were asked. The blank was brought in after that, and Ti, Ta, Sr and three lanthanides were tried, the last with Y standing in for them in the melt. Differences between layers were then 0.32 V off (root mean square), where 0.25 was allowed and predicting no change gives 0.44. Against the blank, ten of the 11 shifts were too negative, and two of the three measured as positive weren't reproduced. The most negative shift was about twice the largest reported for it, and for the four new elements with negative measured shifts, differences were no better than predicting none. So the check supports a large change's direction, and not its size. Most measured doses are unknown, and two values are inferred from abstracts. The other elements, and the gap, thickness and energy, are unchecked.", "properties": {"threshold shift": {"bar": "missed, with differences between layers 0.32 V off, where 0.25 was allowed and predicting no change gives 0.44, and two of three measured positive shifts not reproduced", "least_change_taken_as_resolved": "0.75 V"}}}, "limits": "There is no silicon channel, gate metal or fixed charge, and the layer was put at the interface by hand. The potentials have no explicit long-range electrostatics. PET-MAD's energies favour large dipoles more than r²SCAN's do, so it probably exaggerates differences between layers. The slab's free faces can set its gap. The melt's height is fixed by an assumed volume for each oxide, which the added thickness mostly repeats.", "zero_of_the_shifts": "The blank only adds HfO₂ to HfO₂, which should shift nothing, yet its vacuum step lies 0.26 ± 0.05 V from that of the stack with no layer, for an unknown cause. So the zero of these shifts is unsure by about that much, and those from the blank were mostly more negative than the measured ones. This layer's mean shift is negative from the blank and positive from the stack with no layer, so the calculation doesn't show which way it moves a threshold.", "cells": 127, "threshold_shift_V": {"mean": -0.124, "standard_error": 0.065}, "added_thickness_angstrom": {"mean": 2.226, "standard_error": 0.025}, "slab_gap_r2SCAN_plus_HSE06_opening_eV": {"mean": 5.068, "standard_error": 0.047}, "energy_per_cation_from_crystalline_oxide_eV": {"mean": 0.237, "standard_error": 0.03}, "single_cells_shifts_V": [0.61, -1.46, 0.09, -1.47, -0.2, 0.58, -0.17, -0.92, 0.49, 0.15, 0.26, -0.61, -0.45, -1.77, -0.14, -0.06, -0.75, 1.06, 0.85, -0.3, -1.09, -0.83, 0.09, 0.23, 0.47, 0.43, -0.0, -0.54, -1.22, 0.12, -0.4, -2.13, -0.07, -0.27, -0.31, -1.33, -1.02, -0.93, 0.52, 0.72, -0.61, -0.4, -0.44, 0.49, -1.18, -0.37, 0.73, 0.95, 0.38, -0.62, -0.34, -0.2, 0.72, -0.18, 0.1, 0.01, -1.12, -0.39, 0.05, -0.53, 0.84, -1.01, -0.71, 0.13, -0.53, 1.26, 0.54, -0.43, 0.68, 0.69, -0.06, 0.03, 0.33, 0.24, -0.81, -0.32, -0.72, 0.46, 0.1, -0.22, 0.3, 0.02, 0.14, 0.26, -0.2, -0.83, -0.13, 0.18, 0.53, 0.33, 0.17, -0.61, 1.93, 1.04, -0.72, -1.41, 0.61, -0.55, -0.67, -0.45, -1.14, -1.23, -0.43, 0.35, 0.44, 0.25, 0.62, -0.47, -0.02, 0.56, 0.23, -0.41, 0.58, 0.24, -1.03, -1.44, -0.14, 0.13, 0.59, 0.18, 0.99, 0.71, 0.47, -0.42, -2.17, 1.92, -0.9], "report": "Means over 127 cells, each ± its standard error. Learned potentials melted, quenched and relaxed them, and r²SCAN relaxed their middles further.\nLeft out: 1 because the gap was under 0.2 eV.\nThreshold shift from the blank: −0.12 ± 0.07 V. Single cells scatter by 0.73 V, with quartiles of −0.58, −0.06 and +0.41 V.\nThat is a dipole of −0.05 ± 0.02 D for each added cation, counted positive where the hafnia's side is positive.\nFrom the stack with no layer, the shift would be +0.14 ± 0.07 V. The check against measurements didn't settle which zero is better. The two zeros give opposite signs here.\nFormal ionic charges on the same atoms, with no electronic screening, would give −0.43 ± 0.31 V from the blank.\nIn 4 of the cells, HSE06 at fixed atoms moves the shift by −0.04 ± 0.02 V. That isn't included.\nMeasured with Sc alone, in other stacks: −0.05 V for a whole film of its oxide, with fixed charge taken out (Adachi et al., ECS Transactions 11(4), 157, 2007).\nNo measured shift was compared for Zr.\nSc: effective coordination number 4.8, with Sc–O bonds of 2.07 Å. Of its oxygens, 41% also bind Si and 60% Hf. Its depths have a standard deviation of 1.9 Å.\nZr: effective coordination number 5.0, with Zr–O bonds of 2.07 Å. Of its oxygens, 37% also bind Si and 53% Hf. Its depths have a standard deviation of 1.6 Å.\nAgainst the stack with no layer, Si–O–Si bridges change by −2.7 ± 0.2 a cell, and oxygens on just one Si by +5.6 ± 0.4. Against the blank, whose HfO₂ itself opens about two bridges, they change by −0.7 ± 0.2 and +1.5 ± 0.4.\nThickness added to the stack with no layer: +2.23 ± 0.02 Å. The melt was held 2.30 Å taller, by an assumed 31.7 Å³ for each added cation with its oxygen, so this thickness mostly repeats an input.\nGap of the whole slab: 5.07 ± 0.05 eV, against 5.09 in the blank. It is r²SCAN's mean of 3.99 eV, plus the 1.08 eV that HSE06 adds in 4 of the cells.\nIn r²SCAN the highest filled state lies 95% on O, with 29% in the two unmelted outer layers. In r²SCAN the lowest empty state lies 37% on O, 34% on Hf, 17% on Sc, 9% on Zr, with 42% in the two unmelted outer layers. A state's shares are as our DFT code divides it among the atoms, and another division would give other shares.\nEnergy to take in a cation from Sc₂O₃ (space group 206, relaxed in r²SCAN in VASP) and ZrO₂ (space group 14, relaxed in r²SCAN in VASP): +0.24 ± 0.03 eV. It includes what the fast quench leaves in the glass.\nr²SCAN's root mean square force on the melted atoms was 0.16 eV/Å before it relaxed them. The largest force left in a cell has a median of 0.10 eV/Å, and is at most 1.41.", "run_times": ["melt and quench of 2 cells with the learned potential PET-MAD, 64 runs (165 atoms): 1,986 to 4,777 s each on 4 vCPUs (AMD EPYC, Intel Xeon).", "r²SCAN relaxation in our DFT code, 128 runs (165 atoms): 116 to 967 s each on 16 vCPUs (AMD EPYC, Intel Xeon).", "HSE06 single point in our DFT code, 4 runs (165 atoms): 430 to 681 s each on 16 vCPUs (AMD EPYC)."]}